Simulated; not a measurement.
{"formula": "CsSbSe2", "space_group": "P2_1/c", "property": "the band gap in LAK, TASK, mTASK or HLE17, semilocal stand-ins for a hybrid", "method": {"name": "a meta-GGA made for gaps, starting from the crystal as relaxed in r²SCAN+rVV10", "program": "VASP 6.6.1", "settings": {"functional": "LAK"}, "run_in": "LAK", "in_general": "Each meta-GGA is self-consistent on the ground state's structure and magnetic order, without spin–orbit coupling. Against measured gaps, our mean signed errors for s–p semiconductors and for insulators over 4.5 eV were: TASK +0.1 and −0.5 eV, mTASK +0.4 and +0.5, LAK −0.2 and −2.4, HLE17 −0.3 and −1.7, and r²SCAN −0.6 and −2.5. All were low for oxides with empty d shells, and TASK averaged −0.7 in oxides and fluorides. VASP gives the levels, and our own scripts find the band edges. Any check in GPAW calls Libxc through a wrapper of our own for LAK and HLE17, and makes some of its PAW files afresh."}, "values": {"band_gap_in_LAK_in_eV": 1.71, "excess_of_the_least_direct_gap_over_the_band_gap_in_LAK_in_eV": 0.25}, "structure": {"cell": {"a": 7.569, "b": 10.193, "c": 7.477, "beta": 102.74}, "sites": [["Cs", "4e", 0.1655, 0.5614, 0.2881], ["Sb", "4e", 0.4096, 0.1692, 0.369], ["Se", "4e", 0.1725, 0.2477, 0.5453], ["Se", "4e", 0.3233, 0.5699, 0.7964]], "relaxed_in": "r²SCAN+rVV10", "starting_structure": "a measured one from the Crystallography Open Database"}, "notes_on_the_results": {"notes": ["Band gap in LAK, by VASP, on the structure that r²SCAN+rVV10 gave: 1.71 eV, indirect, from a point near k = (0.01, 0, 0.36) to the zone-boundary point k = (0.5, 0, 0). The least direct gap is 1.96 eV, at a point near k = (0.38, 0, 0.04). Here k is in the reciprocal axes of the conventional cell.", "Band gap in r²SCAN+rVV10 itself, by our DFT code in the ground state: 1.54 eV, indirect, from a point near k = (0.01, 0, 0.37) to the zone-boundary point k = (0.5, 0, 0)."]}, "run_times": {"this_calculation": ["VASP, LAK ground state and band-edge search (16 atoms, 16 k-points): 8.5 min on 16 vCPUs (Intel Xeon)."]}}